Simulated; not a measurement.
{"formula": "YZr3Zn4", "space_group": "R-3m", "property": "plasma frequency and Fermi velocity", "method": {"name": "r²SCAN", "program": "The DFT code and BoltzTraP2 26.3.1", "known_error": "In our tests on 28 metals, its plasma frequencies missed the measured ones by 13% in the median and were mostly too high, most of all in the magnets Fe and FeSn, at 1.7 and 2.6 times the measured."}, "notes": ["BoltzTraP2 interpolated the bands from 144 irreducible k-points. The sums over the Fermi surface are at 300 K, without spin–orbit coupling. The plasma frequency is Drude's, unscreened. All electrons are taken to have one mean free path λ, which isn't calculated. Correlations that make electrons heavier are left out."], "structure": {"cell": {"a": 4.776, "c": 23.426}, "sites": [["Y", "3a", 0, 0, 0], ["Zr", "3b", 0, 0, 0.5], ["Zr", "6c", 0, 0, 0.247], ["Zn", "6c", 0, 0, 0.1256], ["Zn", "6c", 0, 0, 0.3764]], "relaxed_in": "r²SCAN", "starting_structure": "a calculated one from the Alexandria database"}, "values": {"plasma_frequency_eV": 2.72, "rms_fermi_velocity_1e5_m_per_s": 2.96, "resistivity_times_mean_free_path_1e-16_ohm_m2": 20.8, "lowest_plasma_frequency_eV": 2.55, "highest_plasma_frequency_eV": 3.04, "resistivity_times_mean_free_path_along_best_axis_1e-16_ohm_m2": 17.7, "resistivity_times_mean_free_path_along_worst_axis_1e-16_ohm_m2": 22.9}, "ground_state": {"method": "r²SCAN", "program": "dft", "energy_above_hull_meV_per_atom": 48, "magnetic_order": "none"}, "notes_on_the_results": {"notes": ["The plasma frequency is 2.55 eV in the ab plane and 3.04 along c, with a root mean square of 2.72. On their own k-mesh, these sums have 0.62 states per eV and atom at the Fermi level.", "The resistivity times λ is 22.9 × 10⁻¹⁶ Ω m² in the ab plane and 17.7 along c, with a harmonic mean of 20.8."]}, "run_times": {"this_property": ["r²SCAN single point with band energies, 2 runs (8 atoms, 256 k-points): 11 s (bands at 58 k-points) and 12 s (bands at 144 k-points) on 4 vCPUs (AMD EPYC).", "r²SCAN single point with band energies (8 atoms, 256 k-points, bands at 320 k-points): 9 s on 16 vCPUs (AMD EPYC).", "BoltzTraP2, band interpolation and Boltzmann transport, 2 runs (8 atoms): 4 s (5 bands, 58 irreducible k-points) and 4 s (6 bands, 144 irreducible k-points) on 4 vCPUs (AMD EPYC).", "Together these used 4.5 vCPU-minutes."]}}